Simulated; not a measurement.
{"formula": "CaPdP2O7", "space_group": "Imma", "property": "point defect", "of": {"defect": "Pd on Ca's site"}, "method": {"name": "r²SCAN supercell at one k-point, searched from several starting structures in PBEsol, corrected for its size, and set against HSE06's band edges", "program": "VASP 6.6.1, with our DFT code for the band edges and the permittivity, and pydefect 0.10.1 for the correction"}, "notes": ["Charges from +2 to −2 were calculated, in a supercell of 110 atoms whose images lie 11.5 Å apart. There, at one mean-value k-point, away from Γ, VASP relaxed 18 defect structures with PBEsol, and then, with r²SCAN, the best at each charge that the defect held. A relaxation stops, often at its first step in the second functional, once it is predicted to gain under 4 meV more in the first or 8 meV in the second, and that gain is counted. One that runs out of steps may have up to 50 meV left. The size correction (after Kumagai and Oba) uses a static permittivity of 6.6 to 15.7 by axis.", "Where Pd has a partly filled d or f shell, its levels are less sure, since r²SCAN misplaces such a shell. This method has missed carriers that trap themselves on low-spin Co in its oxides, so it may miss one on Pd here, and a level near a band edge may in truth be deeper.", "Each charge's spin was chosen at a k-point that splits degenerate levels, and in PBEsol unless another came close there, so a higher one may be the true one. An electron that might trap itself beside it wasn't sought. Only the nearest neighbours are listed, so longer bonds may be left out."], "caution": "Some of these results are doubtful; see the notes after them.", "values": {"host_band_gap_eV": 2.37, "stable_charges": [0, -1], "further_charges_may_be_stable": true, "transition_levels": [{"charges": "0/-1", "above_valence_band_eV": 1.46, "below_conduction_band_eV": 0.91}], "formation_energy_with_fermi_level_at_valence_band_top_eV": {"0": 0.45, "-1": 1.91}, "formation_energy_with_fermi_level_in_mid_gap_eV": 0.45, "growth_for_these_energies": {"favours_the_defect": "most", "chemical_potentials_from_elements_at_0_K_eV": {"Pd": 0.0, "Ca": -7.79}, "in_equilibrium_with": ["solid Pd₂P₂O₇ from the Materials Project"]}, "opposite_growth": {"chemical_potentials_from_elements_at_0_K_eV": {"Pd": -0.07, "Ca": -7.3}, "in_equilibrium_with": ["solid Ca₂P₂O₇"], "adds_to_formation_energy_eV": 0.57}, "unpaired_electrons": {"0": 2, "-1": 1}, "capture_of_a_carrier": {"charge_before": -1, "captures": "hole", "zero_phonon_line_eV": 1.46, "relaxation_energy_eV": 0.34, "mean_phonon_energy_meV": 72, "huang_rhys_factor": 4.7, "classical_barrier_to_nonradiative_capture_eV": 0.93, "emission_peak_if_radiative_eV": 1.12, "emission_width_at_300_K_eV": 0.39}}, "structure": {"cell": {"a": 5.873, "b": 12.963, "c": 7.26}, "sites": [["Ca", "4a", 0, 0, 0], ["Pd", "4c", 0.25, 0.25, 0.25], ["P", "8h", 0, 0.1398, 0.5616], ["O", "4e", 0, 0.25, 0.6632], ["O", "8h", 0, 0.0574, 0.7031], ["O", "16j", 0.2192, 0.1374, 0.4434]], "relaxed_in": "r²SCAN", "starting_structure": "a calculated one from the Materials Cloud three-dimensional crystals database, as copied in the data set Massive Atomic Diversity"}, "ground_state": {"method": "r²SCAN", "program": "our DFT code", "energy_above_hull_meV_per_atom": 0, "magnetic_order": "none"}, "notes_on_the_results": {"notes": ["Aligned by the mean electrostatic potential, HSE06's valence-band top lies 0.99 eV below r²SCAN's, and its conduction-band bottom 0.66 eV above r²SCAN's, whose gap is 0.72 eV with the supercell's settings. Unless it is said below, a deep level stays put while those edges move, so its depth changes by that edge's shift.", "It isn't clear whether one of its orbitals shifts with a band edge from r²SCAN to HSE06, which leaves its level (−1/−2) unsettled.", "At a charge of 0, with two unpaired electrons and 69% of the atoms' spin on one Pd, it has 6 O at 2.23 to 2.43 Å, where Ca had 6 O at 2.28 to 2.46 Å. At a charge of −1, with one unpaired electron and 75% of the atoms' spin on one Pd, it has 6 O at 2.24 to 2.48 Å, where Ca had 6 O at 2.28 to 2.46 Å. At a charge of −2, it has 6 O at 2.21 to 2.50 Å, where Ca had 6 O at 2.28 to 2.46 Å.", "At a charge of −1 the defect can capture a hole from the valence-band top, which frees 1.46 eV. The atoms then move, by 1.2 amu^½ Å in mass-weighted distance, and give 0.34 eV to phonons, so the emission peaks at 1.12 eV. Of that relaxation, 0.26 eV is the correction for the cell's size, mostly for the ions' polarisation beyond it. The motion and its forces are only those within the cell. By the forces that set off that motion, the phonons' mean energy is 72 meV, and so the Huang–Rhys factor is 4.7. That makes the band 0.37 eV wide at half its height in the cold, and 0.39 eV at 300 K. The two states' parabolas cross 0.93 eV up, which is the classical barrier to capture without light. Any error in HSE06's gap passes into these energies. Stiff modes rule the phonons' mean energy, so the Huang–Rhys factor is a lower bound. In our tests in GaN, this method's emission peaks were 0.15 to 0.9 eV too low.", "The energy at a charge of −2 turns on whether one of its orbitals shifts with a band edge from r²SCAN to HSE06, so neither that nor its levels are settled. Whether a charge more negative than −1 is stable isn't known, since that turns on an energy that this method can't give.", "These numbers aren't settled, and are only for information. With the Fermi level at the valence-band top, the formation energy came out at 4.24 eV at a charge of −2. Counted from the valence-band top, the runs put the level (−1/−2) at 2.32 eV.", "O₂ is taken as no richer than at 1000 K and 1 bar, and all else is at 0 K. With the Fermi level less than 0.46 eV below the conduction-band bottom its energy is below zero, so it would form until it had pushed the Fermi level back.", "The remaining notes are on the crystal's structure and ground state.", "In our tests on compounds of Rh, Ir, Pd, Pt or Au with oxygen or a halogen, so narrow a gap in r²SCAN was typically 45 to 65% narrower than HSE06's, which may itself be too wide."], "on_the_method": {"known_error": "This sort of defect wasn't checked systematically, but donors' levels deeper than 0.1 eV were 0.4 eV from measured ones on average, and anion vacancies' 0.6 eV; formation energies were 0.5 eV off for Schottky and Frenkel pairs, nearly all in halides, and a like calculation of neutral oxygen vacancies was 0.8 eV off."}}, "run_times": {"this_property": ["Our DFT code, r²SCAN single point (22 atoms, 32 k-points): 9 s on 4 vCPUs (AMD EPYC).", "Our DFT code, HSE06 single point with band energies (22 atoms, 75 k-points, bands at 2 k-points): 2.6 min on 16 vCPUs (AMD EPYC).", "Our DFT code, r²SCAN single point with band energies (22 atoms, 75 k-points, bands at 4 k-points): 14 s on 4 vCPUs (AMD EPYC).", "Our DFT code, r²SCAN DFPT Γ-point phonons, permittivity and Born charges with their ground state (22 atoms, 135 k-points, further k-points of its own for the field's response): 3.1 min on 16 vCPUs (AMD EPYC).", "pydefect, finite-size charge corrections, 17 runs: 2 to 4 s each on 4 vCPUs, summing to 47 s.", "Its runs, timed or not, include those on the perfect crystal, and any on an element, but not those behind its hull of competing phases."]}}